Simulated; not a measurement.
{"formula": "CsKZnSn", "space_group": "P2_1/m", "property": "electric field gradients and quadrupole couplings", "method": {"name": "r²SCAN", "program": "dft", "known_error": "In our tests on 74 crystals, 83 quadrupole couplings of various elements lay typically 10% from the measured ones, and within 25% four times in five, though small ones can be far off."}, "notes": ["The gradients are for atoms at rest. Vzz is the tensor's principal value of largest size. A coupling is the size of eQVzz/h, for the isotope's tabulated quadrupole moment Q (Stone, IAEA, INDC(NDS)-0833, 2021).", "Spin–orbit coupling is left out, which can move the gradients at and beside Sn. In our tests it moved some heavy elements' by next to nothing, and Bi's in Bi₂Se₃ by over half."], "caution": "The crystal's structure or ground state is in some doubt; see the notes after the results.", "structure": {"cell": {"a": 6.553, "b": 6.469, "c": 7.899, "beta": 110.63}, "sites": [["Cs", "2e", 0.431, 0.25, 0.8286], ["K", "2e", 0.7795, 0.25, 0.5114], ["Zn", "2a", 0, 0, 0], ["Sn", "2e", 0.1754, 0.25, 0.2654]], "relaxed_in": "r²SCAN", "starting_structure": "a calculated one from the Open Quantum Materials Database"}, "values": {"sites": {"Cs": {"Vzz_1e21_V_per_m2": -4.8, "asymmetry": 0.51, "isotope": "133Cs", "quadrupole_coupling_size_MHz": 0.398, "highest_NQR_line_MHz": 0.083}, "K": {"Vzz_1e21_V_per_m2": 0.68, "asymmetry": 0.05, "isotope": "39K", "quadrupole_coupling_size_MHz": 0.997, "highest_NQR_line_MHz": 0.499}, "Zn": {"Vzz_1e21_V_per_m2": -13.2, "asymmetry": 0.26, "Vzz_axis": "towards a neighbouring Sn", "isotope": "67Zn", "quadrupole_coupling_size_MHz": 38.8, "highest_NQR_line_MHz": 11.5}, "Sn": {"Vzz_1e21_V_per_m2": -2.24, "asymmetry": 0.35}}}, "ground_state": {"method": "r²SCAN", "program": "dft", "energy_above_hull_meV_per_atom": 0, "magnetic_order": "none"}, "notes_on_the_results": {"notes": ["The remaining notes are on the crystal's structure and ground state.", "In r²SCAN, a gap as narrow as this crystal's is often half the real one, or less."]}, "run_times": {"this_property": ["r²SCAN single point with electric field gradients (8 atoms, 120 k-points): 24 s on 4 vCPUs (Intel Xeon)."]}}